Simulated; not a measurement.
{"title": "A matched pair for the selective deposition of Mo: MoCl₅, with Hacac as the inhibitor, on TaN(100) and on SiO₂", "precursor": "MoCl₅ [molybdenum pentachloride]", "inhibitor": "Hacac [acetylacetone (enol)]", "series": ["Selective deposition: MoCl₅ [molybdenum pentachloride], after Hacac [acetylacetone (enol)], on two surfaces. The first is each member in turn, and the second is amorphous SiO₂ with 4.1 OH per nm²", "Selective deposition: each precursor, after Hacac [acetylacetone (enol)], on two surfaces. The first is bare cubic TaN(100), distorted, and the second is amorphous SiO₂ with 4.1 OH per nm²", "Selective deposition: MoCl₅ [molybdenum pentachloride], after each inhibitor, on two surfaces. The first is bare cubic TaN(100), distorted, and the second is amorphous SiO₂ with 4.1 OH per nm²"], "method": "Plane-wave PAW DFT, on periodic slabs. Learned potentials quenched any glass and proposed the poses and paths, and r²SCAN+rVV10 refined the lowest, so it gives the structures, bond lengths and charges. The other functionals' energies are single points on those structures, with hybrids only where the slab has a gap. A lower pose or path may exist, and only a few sorts of first reaction were searched. On a layer those were up to three sorts at what is left of the surface, and one attack on the inhibitor.", "known_errors": "Such calculations failed our test of whether they predict a measured selectivity. A kinetic rule, which we fixed beforehand, turned their energies into a call of growth on one surface, on the other, or with no selectivity. It was right for 22 of 50 published cases (44%), where always saying “no selectivity” is right for 25. Of the 25 selective cases it got 6 and had 3 backwards, and it called 9 of the other 25 selective. Where all the functionals agreed it was right for 19 of 38. On 24 further cases it got 11, as does that same guess. This tests the slabs, the energies and that rule together, and says nothing of any one energy's accuracy. The simpler comparisons of rates that are given here weren't tested themselves, and neither they nor the methods' agreement should be read as a forecast of whether or where a film grows. Each surface is one small, ideal patch, which is taken to stay as it is. A rate is that of the most reactive site that was found, however scarce, so a face with few such sites can seem as reactive as one with many. Steps, grain boundaries, dirt, later reactions, the precursor's decomposition in the gas and the growth of nuclei are left out, so a ratio of first steps' rates isn't a film's selectivity. This method's transition states missed our check against measurements: r²SCAN+rVV10 put 18 of 19, mostly of small molecules on silicon and metals, lower against the gas than experiments do, and was off by 0.38 eV on average (76% of their mean size, or 3.7 decades in a rate at 250 °C), and rev-vdW-DF2 by 0.30 eV (59%). A second check judged r²SCAN+rVV10's mean errors by pass marks that we fixed beforehand. Its measurements are mostly of small molecules, and its desorptions mostly of weakly bound ones, near 200 K. The 55 free-energy barriers to desorption from metals were 22% off, mostly too high, which passes, but is no better than guessing one value for all (rev-vdW-DF2 was 30% off, mostly too low, and misses). Without Au and Ag r²SCAN+rVV10's error is 32%, which would miss. The 31 on bare oxides and graphite were 18% off, which passes (rev-vdW-DF2 was 29% off, and misses). The 20 prefactors of desorption were 1.5 decades off, mostly too high, which only just passes, but is no better than guessing one value for all. The 16 free-energy barriers to a first reaction on metals were 26% off, mostly too low, which misses (rev-vdW-DF2 was 26% off, mostly too low, and misses). The 14 free-energy barriers to a layer's decomposition on metals were 51% off, mostly too high, which misses, and is no better than guessing one value for all (rev-vdW-DF2 was 50% off, and misses). The worst was four times too high, in a perfect layer that left its fragments no free site, and 3 more layers gave no value. The 10 chances that a precursor reacts at a collision were 4.2 decades off, too high in 8, which misses, and is no better than guessing one value for all (rev-vdW-DF2 was 4.0 decades off, too high in 8, and misses). About half of those references are our estimates from the dose that saturates a face, whereas the calculation is for its best site. The 12 chances that H₂ or CH₄ reacts at a collision with a metal were 1.6 decades off, too high in 12, which passes (rev-vdW-DF2 was 1.0 decades off, too high in 10, and passes). The 43 full layers' densities were 27% off, which misses. On metals the outcome was right for 42 of 43 molecules that react on heating, and 18 of 27 that leave whole, which misses. Another 5 of its slowest cases hadn't ended. No rate was checked for a precursor of Mo, Ru or Hf, on a native oxide, or for any precursor on a layer. The TaN(100) slab isn't in its lowest form. The values here count from the slab as it was prepared, unless they say otherwise. We didn't test whether a state has taken a lower form. Our TaN(100) has only three planes, which may be too few. The SiO₂ slab isn't in its lowest form. The values here count from the slab as it was prepared, unless they say otherwise.", "definitions": "Energies are electronic ones, in eV, with no zero-point term. A binding energy, a top and a reaction energy count from the surface and the molecule apart, and are negative where they lie lower. A reaction's top is its highest saddle, or what stands in for one, and its products may lie higher still. Its barrier is that top above the whole molecule's bound state, as it's given. No barrier was searched between that state and the gas or a path's start, so the desorption barrier is taken as the binding's size. A reaction's values are those of the site where its path was followed, and its product may lie lower at another. A table of the fastest reaction's rates takes each method's own fastest at each temperature. But on a layer each reaction's way in from the gas was followed too, and gives the top where it's the harder step. A star marks what is bound to the surface, and ·H a molecule or ligand that has taken up a hydrogen.", "rates": {"about": "Rates are by transition-state theory, from each named method's energies on r²SCAN+rVV10's structures, with a value for each temperature. The spread is the range of the methods' logarithms. rev-vdW-DF2 and optB88-vdW are close kin, so their agreement shows little. Gases are ideal, with their translation, rigid rotation, symmetry number and spin. Calculated vibrations are r²SCAN+rVV10's harmonic ones, of the whole molecule and of the surface's light atoms that it engages. A small imaginary one counts as real, and any under 50 cm⁻¹ is raised to that. Vibrations from the clean face are r²SCAN+rVV10's harmonic ones for the same sort of state without the inhibitor, so they leave out any entropy that crowding takes. Estimated vibrations come from a rule of ours, which turns a gas's rigid motions into soft vibrations and is fitted to calculated ones, so their prefactors are only typical ones. On 919 calculated states, most of them outside that fit, it misses the free energy's thermal part by 12% on average (about 13-fold in a rate at 280 °C), and by far more with bulky ligands, so it's shifted to match a like calculated state where there is one. Every site is taken to cover 0.2 nm², to match the calculated one, to ignore its neighbours and to trap each molecule that strikes it while it's empty. Desorption follows from that by detailed balance. “At once” marks a constant over kT/h, about 10¹³ s⁻¹, where this theory fails and no spread is given. A reaction's rate is how fast an unreacted site is converted for good, if that were its only reaction. A product can fall back until its by-product leaves, or until a further step uses it up, which is assumed to take a second. Only the time that a site spends unreacted is counted, so a rate can exceed that step's. An H atom that splits off an arriving molecule on a metal is assumed not to return. The rate includes the wait for a molecule, so it can't exceed the collisions, and methods that all reach that limit may still differ on the barrier. Tunnelling, other conformers and a weakly bound molecule's free gliding are left out, so the spread isn't the whole error. These are single steps on an ideal face, and not rates of growth.", "celsius": [250, 400, 550], "pressures_Pa": {"precursor": 10, "inhibitor": 100}}, "surfaces": {"TaN(100)": {"is": "bare cubic TaN(100), distorted", "note": "Real cubic TaN has vacancies. This perfect, thin slab distorts, which lifts one top N in four and lowers the energy by about 0.17 eV for each top Ta. That pattern is this cell's, not a measured one, and an adsorbate can change it.", "work_function_eV": {"r²SCAN+rVV10": 3.34}}, "SiO₂": {"is": "amorphous SiO₂ with 4.1 OH per nm²", "note": "This is one patch of 1.5 nm² of one glass, whose sites differ from each other and from other patches'. It has strained small rings, and hollows about 5 Å deep.", "slab's_band_edges_from_the_vacuum_eV": {"r²SCAN+rVV10": {"highest_filled": -8.15, "lowest_empty": -1.93}, "HSE06-D3(BJ)": {"highest_filled": -9.09, "lowest_empty": -1.75}}}}, "precursor_on_the_clean_surfaces": {"TaN(100)": {"cell": "1.54 nm², 96 atoms before the gas, 3×3 k-points and 510 eV", "doubts": ["Some of these results are doubtful; see the notes after them."], "whole_molecule": {"held_by": "4 bonds between its Cl and the face's Ta and 1 bond between its Mo and the face's N", "shortest_distances_Å": {"its Cl to the face's Ta": 2.41, "its Mo to the face's N": 2.25}, "its_most_stretched_bond": "Mo–Cl, by 12%", "bader_charge_of_the_bound_molecule_e": -1.8, "binding_energy_eV": {"r²SCAN+rVV10": -8.25, "rev-vdW-DF2": -7.06, "optB88-vdW": -7.48, "spread": "1.19 eV (14%)"}, "vibrations": "calculated", "desorption": {"log10_prefactor_per_second_at_400_C": 19.1, "log10_rate_constant_per_second": {"r²SCAN+rVV10": [-59.0, -41.6, -30.5], "rev-vdW-DF2": [-47.5, -32.6, -23.2], "optB88-vdW": [-51.6, -35.8, -25.8], "spread": [11.5, 9.0, 7.3]}}}, "fastest_reaction_by_r²SCAN+rVV10_at_400_C": {"equation": "MoCl₅ → MoCl₄* + Cl*", "doubts": ["Some of these results are doubtful; see the notes after them."], "sort": "scission of its Mo–Cl bond", "lengths_at_its_top_Å": {"Mo–Cl, parting": 3.07}, "vibrations": "calculated and estimated", "log10_prefactor_per_second_at_400_C": 12.7, "notes_on_the_results": {"doubts": ["A constrained structure stands in for its transition state, so its rate is rough. By r²SCAN+rVV10 at 400 °C its product mostly falls back, so its rate rests on the assumed further step, and would be higher if that is quicker."]}}, "notes_on_the_results": {"doubts": ["The face has rearranged under the bound molecule, in that 1 of its Ta–N bonds parted. The binding includes that, and no barrier to it was searched for."]}}, "SiO₂": {"whole_molecule": {"held_by": "1 bond between its Mo and the face's O and 1 hydrogen bond between its Cl and the face's H", "shortest_distances_Å": {"its Mo to the face's O": 2.28, "its Cl to the face's H": 2.11}, "bader_charge_of_the_bound_molecule_e": -0.04, "binding_energy_eV": {"r²SCAN+rVV10": -1.08, "rev-vdW-DF2": -0.9, "optB88-vdW": -1.18, "HSE06-D3(BJ)": -1.15, "spread": "0.28 eV (26%)"}, "vibrations": "calculated", "desorption": {"log10_prefactor_per_second_at_400_C": 17.6, "log10_rate_constant_per_second": {"r²SCAN+rVV10": [8.3, 10.4, 11.7], "rev-vdW-DF2": [10.0, 11.7, 12.8], "optB88-vdW": [7.4, 9.7, 11.1], "HSE06-D3(BJ)": [7.6, 9.9, 11.3], "spread": [2.6, 2.0, 1.7]}}}, "fastest_reaction_by_r²SCAN+rVV10_at_400_C": {"equation": "O–H* + MoCl₅ → O–MoCl₄* + HCl", "doubts": ["Some of these results are doubtful; see the notes after them."], "sort": "exchange of its Cl with the face's O–H", "lengths_at_its_top_Å": {"O–H, parting": 1.83, "H–Cl, forming": 1.31, "Mo–O, forming": 1.96}, "reaction_energy_with_the_by_product_in_the_gas_eV": {"r²SCAN+rVV10": -0.2, "rev-vdW-DF2": -0.15, "optB88-vdW": -0.4, "HSE06-D3(BJ)": -0.35, "spread": "0.25 eV (125%)"}, "the_same_with_the_product_settled_to_a_lower_form_which_the_rates_do_not_use_eV": {"r²SCAN+rVV10": -0.67, "rev-vdW-DF2": -0.5, "optB88-vdW": -0.65, "HSE06-D3(BJ)": -0.72, "spread": "0.22 eV (33%)"}, "desorption_barrier_of_the_by_product_eV": {"r²SCAN+rVV10": 0.34, "rev-vdW-DF2": 0.31, "optB88-vdW": 0.4, "HSE06-D3(BJ)": 0.37, "spread": "0.09 eV (26%)"}, "vibrations": "calculated", "log10_prefactor_per_second_at_400_C": 13.3, "notes_on_the_results": {"doubts": ["Another proposed path, which might be lower, came to nothing in DFT."]}}, "other_reactions": [{"equation": "MoCl₅ → MoCl₄* + Cl*", "no_result": "DFT followed it, but its top, its product or its rate was unsound, so its values are left out. As calculated it wasn't clearly faster than those that are given, though it might be."}]}}, "inhibitor_on_the_clean_surfaces": {"TaN(100)": {"cell": "1.54 nm², 96 atoms before the gas, 3×3 k-points and 540 eV", "doubts": ["Some of these results are doubtful; see the notes after them."], "whole_molecule": {"held_by": "2 bonds between its O and the face's Ta and 2 bonds between its C and the face's Ta", "shortest_distances_Å": {"its O to the face's Ta": 2.08, "its C to the face's Ta": 2.3}, "its_most_stretched_bond": "C–O, by 16%", "bader_charge_of_the_bound_molecule_e": -1.18, "binding_energy_eV": {"r²SCAN+rVV10": -3.48, "rev-vdW-DF2": -3.02, "optB88-vdW": -3.16, "spread": "0.46 eV (13%)"}, "vibrations": "calculated", "desorption": {"log10_prefactor_per_second_at_400_C": 19.9, "log10_rate_constant_per_second": {"r²SCAN+rVV10": [-12.6, -5.4, -0.8], "rev-vdW-DF2": [-8.3, -2.0, 2.0], "optB88-vdW": [-9.6, -3.0, 1.1], "spread": [4.3, 3.4, 2.8]}}}, "fastest_reaction_by_r²SCAN+rVV10_at_400_C": {"equation": "Hacac → acac* + H*, by O–H scission, with the H going to the face's N", "doubts": ["Some of these results are doubtful; see the notes after them."], "sort": "scission of its O–H bond at the face's N", "lengths_at_its_top_Å": {"O–H, parting": 1.25, "H–N, forming": 1.41}, "bader_charge_of_the_gas's_atoms_at_its_end_e": -1.26, "vibrations": "calculated", "log10_prefactor_per_second_at_400_C": 13.2, "notes_on_the_results": {"doubts": ["By r²SCAN+rVV10 at 400 °C its H could return within a second, so its rate holds only if that H is carried off.", "Another proposed path, which might be lower, came to nothing in DFT."]}}, "other_reactions": [{"equation": "Hacac → C₅H₈O₂*, with new covalent bonds", "notes_on_the_results": {"doubts": ["At 400 °C its product mostly falls back."]}}], "notes_on_the_results": {"doubts": ["The single point of the bound molecule has a force of 0.14 eV/Å, where the run that made its structure had 0.03. That run had no spin, and the single point has moments."]}}, "SiO₂": {"whole_molecule": {"held_by": "1 hydrogen bond between its O and the face's H", "shortest_distances_Å": {"its O to the face's H": 1.67}, "bader_charge_of_the_bound_molecule_e": 0.05, "binding_energy_eV": {"r²SCAN+rVV10": -1.15, "rev-vdW-DF2": -1.07, "optB88-vdW": -1.32, "HSE06-D3(BJ)": -1.18, "ωB97M-V": -1.15, "spread": "0.25 eV (22%)"}, "vibrations": "calculated", "desorption": {"log10_prefactor_per_second_at_400_C": 17.9, "log10_rate_constant_per_second": {"r²SCAN+rVV10": [7.9, 10.2, 11.5], "rev-vdW-DF2": [8.7, 10.8, 12.1], "optB88-vdW": [6.3, 8.9, 10.5], "HSE06-D3(BJ)": [7.6, 9.9, 11.4], "ωB97M-V": [7.9, 10.2, 11.6], "spread": [2.4, 1.9, 1.6]}}}, "fastest_reaction_by_r²SCAN+rVV10_at_400_C": {"equation": "OH* + Hacac → acac* + H₂O", "doubts": ["Some of these results are doubtful; see the notes after them."], "sort": "condensation of its O–H with the face's O–H group", "lengths_at_its_top_Å": {"O–H, parting": 1.37, "Si–O, parting": 1.82, "H–O, forming": 1.07, "Si–O, forming": 1.77}, "desorption_barrier_of_the_by_product_eV": {"r²SCAN+rVV10": 0.53, "rev-vdW-DF2": 0.36, "optB88-vdW": 0.45, "HSE06-D3(BJ)": 0.33, "ωB97M-V": 0.49, "spread": "0.20 eV (38%)"}, "vibrations": "calculated", "log10_prefactor_per_second_at_400_C": 11.8, "notes_on_the_results": {"doubts": ["A stretch of its way has no located saddle, and a higher one may lie there."]}}, "other_reactions": [{"equation": "Hacac → acac* + H*, by O–H scission, opening one of the face's Si–O bonds", "notes_on_the_results": {"doubts": ["At 400 °C its product mostly falls back."]}}]}}, "inhibitor_layers": {"TaN(100)": {"form": "a layer of whole Hacac molecules (Hacac → Hacac*)", "doubts": ["Some of these results are doubtful; see the notes after them."], "molecules_in_the_cell": 4, "molecules_per_nm2": 2.6, "height_Å": 4.1, "bonds_to_the_face": {"O–Ta": {"for_each_molecule": 2.0, "mean_Å": 2.12}, "C–Ta": {"for_each_molecule": 1.2, "mean_Å": 2.37}}, "share_of_the_face_hidden_from_above": 0.87, "widest_opening_from_above_Å": 1.7, "widest_opening_with_one_missing_Å": 4.2, "energy_of_adding_the_first_eV": {"r²SCAN+rVV10": -3.47, "rev-vdW-DF2": -3.03, "optB88-vdW": -3.16, "spread": "0.44 eV (13%)"}, "notes_on_the_results": {"doubts": ["The program warned of the clean slab (uncompensated moments).", "The single point of the cell with 1 molecule lies 0.05 eV below its relaxation's last energy, so the two are in unlike electronic states.", "The single point of the cell with 5 molecules lies 0.10 eV below its relaxation's last energy, so the two are in unlike electronic states.", "In the layer with a hole other bonds changed as DFT relaxed it (1 C–O parted), which its energy includes."]}}, "SiO₂": {"doubts": ["Some of these results are doubtful; see the notes after them."], "molecules_in_the_cell": 1, "molecules_per_nm2": 0.7, "height_Å": 4.3, "bonds_to_the_face": {"O–Si": {"for_each_molecule": 2.0, "mean_Å": 1.82}}, "hydrogen_bonds": {"the face's O–H to its O": {"for_each_molecule": 1.0, "mean_Å": 1.97}}, "share_of_the_face_hidden_from_above": 0.24, "widest_opening_from_above_Å": 8.0, "face's_protons_left_in_the_cell": {"O–H": 7}, "energy_of_adding_the_first_eV": {"r²SCAN+rVV10": -1.19, "rev-vdW-DF2": -1.0, "optB88-vdW": -1.19, "HSE06-D3(BJ)": -1.16, "ωB97M-V": -1.25, "spread": "0.25 eV (21%)"}, "notes_on_the_results": {"doubts": ["By r²SCAN+rVV10 this form wouldn't be taken up in 100 s at 100 Pa and then stay for a second, between 100 and 300 °C, so the layer may not form.", "The layer that we call full hides 24% of the face, not counting the face's own groups, and has an opening 8.0 Å wide. One more molecule can be added, and only our criterion on its energy stops the layer there."]}}}, "precursor_on_a_full_layer": {"SiO₂": "It wasn't calculated, since this layer isn't shown to stay at any of these temperatures, by any of the methods."}, "precursor_on_a_layer_with_one_molecule_missing": {"TaN(100)": {"note": "These take the layer as given, though r²SCAN+rVV10 doesn't show it to stay at 550 °C.", "cell": "1.54 nm², with 141 atoms in the slab and its layer, 3×3 k-points and a cutoff of 540 eV", "not_searched": ["No further reaction was searched, since in the learned potential the precursor reacts freely with the face itself.", "The products of scission of its Mo–Cl bond didn't keep their bonds as DFT relaxed them."], "whole_molecule": {"held_by": "bonding of its Cl to the face's Ta and bonding of its Mo to the face's N", "shortest_distances_Å": {"its Cl to the face's Ta": 2.4}, "height_of_its_Mo_above_the_undisturbed_layer's_highest_heavy_atom_Å": -2.2, "bader_charge_of_the_bound_molecule_e": -1.67, "binding_energy_eV": {"r²SCAN+rVV10": -5.73, "rev-vdW-DF2": -4.99, "optB88-vdW": -5.2, "spread": "0.74 eV (13%)"}, "vibrations": "estimated", "desorption": {"log10_prefactor_per_second_at_400_C": 19.6, "log10_rate_constant_per_second": {"r²SCAN+rVV10": [-34.2, -22.2, -14.6], "rev-vdW-DF2": [-27.1, -16.6, -10.0], "optB88-vdW": [-29.1, -18.2, -11.4], "spread": [7.1, 5.6, 4.6]}}}, "fastest_reaction_by_r²SCAN+rVV10_at_400_C": {"equation": "MoCl₅ → its products* (Mo–Cl parted)", "doubts": ["Some of these results are doubtful; see the notes after them."], "sort": "the reaction of a pose as DFT relaxed it", "vibrations": "estimated", "notes_on_the_results": {"doubts": ["No barrier was found on the path to its product. By r²SCAN+rVV10 at 400 °C its product mostly falls back, so its rate rests on the assumed further step, and would be higher if that is quicker.", "That nothing hinders its way from the gas is the learned potential's finding alone."]}}}, "SiO₂": "It wasn't calculated, since this layer isn't shown to stay at any of these temperatures, by any of the methods."}, "comparison": {"about": "These are calculated steps on ideal slabs, and no forecast of whether or where a film grows, even where the methods agree. A rule that we built on such steps called 22 of 50 published cases of selective deposition rightly (44%), where always saying “no selectivity” gets 25. What follows comes from the same states as the rates above. The precursor's uptake is how often an empty site gains it for at least a second. Where the bound molecule stays that long, every collision is assumed to count, less any that a calculated saddle before that state turns back. Otherwise it's the collisions times the chance of its likeliest reaction that leaves its central atom there. It has a range where a product can fall back or carry that atom off, or where the whole molecule, if it ignored its neighbours, would fill most sites but leaves within a second, as the further step that uses that state up takes a second or no time. Where r²SCAN+rVV10 has a by-product leave within that second, its calculated exit is the further step, and gives no range. By our own criterion the inhibitor stays where a lone molecule takes the layer's form within 100 s at 100 Pa, and then can't return to the gas within a second. A form that loses an H to a metal, or an acidic one to a bare metallic nitride's N or a metal's adsorbed O (whose hop to the metal is assumed), stays instead unless it's over 0.2 eV uphill in free energy, with that H adsorbed or gone as H₂ at 0.1 Pa, and always where we lack the H's energy. The layer is then taken to be complete, unless heat removes one of its molecules, or takes one over the top of a scission on a metal (other than a β hydrogen's), within a second, which may only thin it, and the precursor then has no rate. Nor has it where a form that wouldn't last crosses such a top, or loses one of two fragments other than H, sooner than it returns to the gas. Otherwise, where no form stays the surface is taken to be clean, though a few molecules may still break there, and where only another form does, whose layer wasn't calculated, the precursor has no rate. A layer is full by our own cut-off on what a further molecule gains, and a missing molecule's site is as it was before the inhibitor came. Further bonds, cross-links and reactions of a molecule's leftover ligands are left out, and only a few sorts of loss were searched. A form that has given off a by-product is assumed not to return, though on a hydroxylated oxide it might, by taking a neighbouring OH's proton.", "the_inhibitor's_fate": {"TaN(100)": {"r²SCAN+rVV10": ["stays", "stays", "is thinned by heat"], "rev-vdW-DF2": ["stays", "is thinned by heat", "stays in another form"], "optB88-vdW": ["stays", "is thinned by heat", "stays in another form"]}, "SiO₂": {"r²SCAN+rVV10": ["doesn't stay", "doesn't stay", "doesn't stay"], "rev-vdW-DF2": ["doesn't stay", "doesn't stay", "doesn't stay"], "optB88-vdW": ["doesn't stay", "doesn't stay", "doesn't stay"], "HSE06-D3(BJ)": ["doesn't stay", "doesn't stay", "doesn't stay"], "ωB97M-V": ["reacts too slowly to stay", "doesn't stay", "doesn't stay"]}}, "log10_of_the_precursor's_uptake_on_TaN(100)_over_that_on_SiO₂": {"without the inhibitor": {"r²SCAN+rVV10": [1.0, 1.8, 2.2], "rev-vdW-DF2": [2.0, 2.5, 2.8], "optB88-vdW": [0.0, 0.4, 1.0], "spread": [2.0, 2.1, 1.8]}}, "at_400_C": {"the inhibitor": "By r²SCAN+rVV10, on TaN(100) the inhibitor stays, and on SiO₂ it doesn't stay. On TaN(100) the full layer's last molecule desorbs in about 10^0 s. On TaN(100) a lone molecule also reacts with the face, which this layer of whole molecules leaves out. On TaN(100) no rate is given for the layer's loss by H₂. On SiO₂ the inhibitor would react in about 10^3.0 s, so a longer dose or a slightly lower barrier would leave some of it. By rev-vdW-DF2 and optB88-vdW, on TaN(100) it is thinned by heat.", "without the inhibitor": "By r²SCAN+rVV10, on TaN(100) the precursor binds by 8.3 eV and stays, and is assumed to be taken up at every collision, which is an upper limit, as any barrier on its way in is left out. On TaN(100) the face has to rearrange to reach its bound state. On SiO₂ the precursor is taken up by reacting (O–H* + MoCl₅ → O–MoCl₄* + HCl), at about 10^2 s⁻¹. On SiO₂ that reaction may have an easier way than the one that is given, so the rate may be too low. Its calculated uptake is at least tenfold faster on TaN(100) by r²SCAN+rVV10 and rev-vdW-DF2, but within tenfold on the two by optB88-vdW. It's over 1 s⁻¹ on both by all 3 methods."}}, "run_times": {"about": "Measured hours of all the calculations that this pair draws on, most of which other records share. A card is a GPU.", "programs": ["dft", "dft", "PET-MAD-S 1.6.0", "dft-python", "simple-dftd3 1.7"], "r²SCAN+rVV10": {"core_hours": 5076.37}, "rev-vdW-DF2": {"core_hours": 231.52}, "optB88-vdW": {"core_hours": 291.82}, "HSE06-D3(BJ)": {"core_hours": 1.52, "card_hours": 0.11}, "ωB97M-V": {"core_hours": 0.38, "card_hours": 0.12}, "searches, and other runs": {"core_hours": 748.59, "card_hours": 0.21}}}